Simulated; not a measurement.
{"material": "amorphous Al₆₂Ba₂₀Si₁₈ oxynitride with 34% N", "nominal_atomic_percent": {"Al": 27.27, "Ba": 8.8, "N": 19.05, "O": 36.97, "Si": 7.92}, "how_its_cells_were_made": "The learned potential PET-MAD-S 1.6 cooled 6 melts of about 100 atoms (starting temperature 3700 to 4300 K) at 82 to 96 K/ps, with its pressure corrected to DFT's, to 45% of their starting temperature, and then to 300 K in a few ps. VASP, in r²SCAN+rVV10 without spin, then relaxed each glass's atoms and volume at 0 K. Springs kept the hot anions from pairing. So fast a quench leaves more disorder than a real glass has, and the composition may really crystallise or unmix.", "cell": "Number 1 of 6. One cell's values scatter about the glass's.", "atoms_in_the_cell": {"Al": 27, "Ba": 9, "N": 19, "O": 37, "Si": 8}, "structure": {"method": "A learned potential's quench, last relaxed in r²SCAN+rVV10 by our DFT code.", "cubic_cell_side_angstrom": 11.006, "positions_angstrom": {"Al": [[3.71, 0.66, 10.38], [4.49, 10.92, 5.82], [5.36, 5.48, 4.28], [9.8, 9.23, 5.56], [10.56, 2.8, 2.51], [0.12, 5.27, 7.55], [4.77, 0.28, 2.66], [5.97, 4.3, 2.26], [10.54, 7.43, 2.14], [8.94, 5.14, 8.84], [5.91, 1.36, 7.93], [7.98, 7.13, 4.44], [8.49, 7.09, 10.82], [9.04, 8.05, 7.76], [6.89, 4.59, 6.62], [8.37, 3.88, 0.66], [6.02, 2.26, 4.66], [8.64, 4.73, 3.85], [8.19, 0.81, 9.97], [8.19, 2.44, 7.18], [9.72, 10.41, 2.63], [7.72, 1.13, 2.1], [10.78, 5.35, 0.06], [6.07, 2.16, 0.2], [2.31, 5.85, 9.7], [9.17, 1.4, 4.64], [3.63, 2.88, 9.98]], "Ba": [[0.32, 2.32, 9.79], [3.56, 8.05, 3.06], [2.12, 7.9, 6.6], [0.42, 9.35, 10.44], [5.62, 5.88, 9.95], [5.74, 8.07, 6.67], [2.74, 4.39, 2.48], [1.48, 0.76, 4.72], [3.46, 3.93, 6.67]], "N": [[7.99, 8.04, 9.25], [5.19, 3.66, 3.82], [9.49, 6.5, 3.56], [0.34, 5.62, 5.62], [10.0, 3.39, 4.26], [8.04, 10.33, 2.04], [5.14, 1.73, 9.67], [3.25, 2.07, 0.62], [6.36, 2.66, 6.46], [10.18, 7.04, 0.44], [7.2, 5.51, 4.91], [7.99, 2.06, 0.37], [2.6, 1.51, 9.15], [8.47, 4.19, 7.44], [5.29, 8.58, 9.35], [3.2, 0.99, 6.47], [9.42, 1.24, 6.48], [8.18, 5.29, 10.51], [10.08, 9.49, 7.33]], "O": [[2.83, 7.59, 9.82], [7.11, 10.51, 10.27], [9.77, 0.36, 9.23], [2.86, 9.84, 8.37], [0.11, 8.22, 4.97], [10.62, 4.71, 9.38], [3.48, 4.52, 9.52], [7.06, 8.19, 0.6], [1.68, 5.89, 8.08], [7.79, 4.26, 2.32], [8.41, 8.11, 5.89], [3.86, 9.37, 5.27], [5.9, 1.28, 1.75], [7.57, 1.55, 8.55], [3.45, 10.01, 10.84], [5.71, 10.83, 7.07], [10.8, 9.16, 2.16], [0.96, 0.43, 0.65], [9.75, 10.58, 4.43], [1.52, 5.39, 0.18], [7.05, 8.11, 3.36], [9.7, 1.25, 2.61], [5.1, 0.73, 4.34], [5.7, 3.83, 0.61], [5.68, 5.53, 7.44], [2.98, 0.26, 2.54], [1.21, 2.28, 2.4], [9.84, 6.52, 7.95], [1.71, 3.39, 4.73], [7.59, 1.73, 3.89], [0.37, 3.55, 6.97], [0.97, 6.69, 3.05], [5.37, 9.68, 2.17], [5.22, 5.91, 2.5], [10.2, 3.89, 1.11], [4.08, 6.36, 5.06], [0.79, 0.4, 7.56]], "Si": [[6.91, 9.12, 2.09], [6.78, 8.98, 9.99], [2.44, 0.49, 7.85], [10.14, 0.15, 7.59], [2.09, 1.21, 1.48], [3.7, 8.98, 9.6], [0.33, 3.92, 5.36], [11.0, 6.67, 4.41]]}}, "density": {"method": "The volume that VASP's r²SCAN+rVV10 gave after the learned potential's quench.", "known_error": "It was 4% from the measured density (root mean square) in 45 oxide glasses and dense films.", "g_per_cm3": 3.8}, "thermal_conductivity": {"method": "Calculated by the harmonic theory of Allen and Feldman, in r²SCAN+rVV10 without spin, by our plane-wave PAW DFT code. That relaxed the cell's atoms again at its volume, to 0.003 eV/Å, and found its force constants by perturbation theory, at 500 eV and Γ. They were interpolated to 4×4×4 wavevectors, with the long-ranged forces of the Born charges. A mode's diffusivity sums its couplings to the others by the heat flux, and we gave that sum's delta function a Gaussian's standard deviation of 1.4 meV, which is four spacings of the lower half of the modes. The modes have Bose–Einstein statistics, and the structure is frozen at every temperature. Anharmonicity, the long free paths of sound waves, any electrons' heat and a film's interfaces are left out.", "known_error": "It usually reads low, and it failed its check on films. For about 55 bulk oxide glasses at room temperature, it gave a median 0.8 of the measured value, and 0.65 to 1.1 for eight in ten. About a quarter of those were measured as diffusivities, which we multiplied by our own heat capacities. For 19 oxide and nitride films the median was 0.8 too, but that range was 0.5 to 1.6, and it predicted the changes between one laboratory's films no better than assuming none. In–Zn and In–Ga–Zn oxides read 0.45 to 0.75, and no oxide of Hf or Zr could be checked. Other temperatures are nearly unchecked, and the cold values can be much lower still, as Si₃N₄'s was at 100 K.", "at_300_k_w_per_m_k": 0.866, "along_x_y_and_z_at_300_k_w_per_m_k": [0.783, 0.903, 0.912], "by_temperature_w_per_m_k": {"100 K": 0.374, "150 K": 0.56, "200 K": 0.696, "250 K": 0.794, "300 K": 0.866, "400 K": 0.959, "500 K": 1.01, "600 K": 1.05}}, "dielectric_response": {"method": "Perturbation theory in r²SCAN+rVV10 by our DFT code, on a shifted 2×2×2 mesh, with the ions' part from the harmonic modes at Γ. One soft mode can dominate that part in a cell.", "known_error": "These weren't themselves checked against measurements. In 356 oxide cells both constants were a median 2% above those of a method in VASP, whose static constant erred by about 25% against measured oxides. That one was 1.6 to 1.8 times too high for five of nine films with much La or Zr, and only 0.4 to 0.6 of the four highest measured constants, those of Nb₂O₅, SrTa₂O₆, LaLuO₃ and a bismuth borate.", "electronic_dielectric_constant": 3.36, "static_dielectric_constant": 10.5, "mean_born_charges_e": {"Al": 2.59, "Ba": 2.68, "N": -2.29, "O": -2.03, "Si": 3.08}}, "run_times": ["r²SCAN+rVV10 relaxation, perturbation theory with a field and Allen–Feldman sums in our DFT code (100 atoms): 496 s on 16 vCPUs (AMD EPYC)."]}